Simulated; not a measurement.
{"fragment": "N2H4", "formula": "H4N2", "covered_by": "C6H6*, 3 in the cell, or 1.7 a nm²", "abbreviations": {"C6H6": "benzene, C6H6"}, "face": "Mo(110)", "about": "Part of a network of reactions for the thermal atomic layer deposition of Mo on itself. The slab was cut from the crystal at rev-vdW-DF2's lattice (a = 3.149 Å), and is 6.7 Å thick, with its lowest 50% of atoms held. In rev-vdW-DF2's tests of this slab with Cl, CO and an adatom, a finer k-mesh than the energies' moved an energy of adsorption by up to 0.03 eV (1.5%), a wider cell (where the site was the same) by 0.02 eV (0.8%), and more held layers by 0.02 eV (0.9%), where the percentages are of those energies' mean size. ", "method": "Plane-wave PAW DFT in our DFT code. rev-vdW-DF2 made the structures and vibrations, from starts that learned potentials proposed, and r²SCAN+rVV10, optB88-vdW and RPBE are single points on those structures. optB88-vdW is close kin to rev-vdW-DF2, so their agreement shows little. RPBE has no dispersion, so it binds large fragments too weakly, to the slab and to each other. A star marks what is adsorbed. Energies are electronic, with no zero-point energy unless they say so. PET-MAD ran with D3 dispersion. The slab is Mo100, with its lowest 50 atoms held, in a cell of 1.75 nm² by 22.5 Å, with a dipole correction. Its k-mesh is 2×2 shifted for structures and 3×3 for energies, which are extrapolated from a Gaussian smearing of 0.2 eV. Each energy had a search for lower electronic states. rev-vdW-DF2's also tested for a magnet, and the other methods have spin only where it found one. In a bond or a structure the slab's atoms are marked (s) and the layer's (l), and z is from the slab's highest atom under the layer alone. Atoms count as bonded within 1.22 times the sum of their covalent radii plus 0.1 Å, and hollows of different stacking aren't told apart. Wavenumbers are with the slab held still, so by the reduced mass the stretch of a bond to one of its atoms is too low, by up to about half where that atom is much the lighter. The layer is held still too, so the stretch of a heavy atom's bond to one of its light atoms can be several times too low. The layer's copies are spectators, and whatever the equation names is added to them. Every structure has that same count, which stay whole on the slab but are arranged anew, and its energy is taken against the layer alone, as its own search arranged it, which needn't be the lowest way. What is added can squeeze the spectators into the rest of a small cell, which can cost more than on a wide face at this coverage. Only a metal atom that is added, bare or in a complex, may bond to spectators, and not if one of its ligands is their like. Any other bond to one counts as another species, and so as another step. Whether such a layer would form, or last at a process's temperature, isn't tested here.", "the_layer_alone_in_rev-vdW-DF2": {"copies_by_their_bonds": {"C to 1 Mo (×3); C to 2 Mo (×2); C to 3 Mo": 3}}, "known_errors": ["Against 9 binding energies of H, O and small molecules on Ru, Rh and Ir, derived from measurements, the mean absolute error was 0.33 eV (29% of the mean size) in rev-vdW-DF2, 0.49 (43%) in r²SCAN+rVV10, 0.33 (29%) in optB88-vdW and 0.29 (25%) in RPBE. In rev-vdW-DF2, all of them were too strong. RPBE's error is mostly that of NH₃ and two alkanes, which it binds too weakly or not at all. In rev-vdW-DF2, 7 differences between them of over 0.2 eV (0.61 on average) were 25% off, and 100% had the right sign. So rev-vdW-DF2 missed our pass mark (0.2 eV and 25%, with differences under 50% off and 85% right in sign). Trends between faces are barely tested. No measured case had a halogen, a precursor or a large ligand, or was on Mo or a compound.", "That check is of clean faces. Among spectators only two values were checked, water's binding among O on Ru and CO's barrier to burning among O on Rh (with 0.44 of a layer, against the measured 0.5), and the mean absolute error was 0.18 eV (20% of the mean size) in rev-vdW-DF2, 0.33 (37%) in r²SCAN+rVV10, 0.18 (21%) in optB88-vdW and 0.27 (30%) in RPBE. These are too few for a pass.", "A lower arrangement may exist. A fragment that is no step's reactant has seldom had such a start.", "Of 161 random states and tops on covered faces, a search twice as long from another seed found one lower by over 0.1 eV for 29 (18%), by 1.12 eV at most, and only a higher one for 25. It found one for 1 of the 2 that had none.", "In 14 random cases with no spin in the narrower cells, VASP's r²SCAN+rVV10 gave the saddles' heights over their two ends within 0.008 eV of this program's on average (1.0% of their mean size), and 0.04 eV at worst."], "search": "The learned potential PET-MAD relaxed 73 starts, and then 32 changes to the lowest. Another learned potential relaxed the lowest again. DFT relaxed 4 of the proposed structures.", "reaction": "N2H4(g) → N2H4*", "its_energy_eV": {"covered": {"rev-vdW-DF2": -1.38, "r²SCAN+rVV10": -1.46, "optB88-vdW": -1.37, "RPBE": -0.41, "range": "1.05 eV, 91% of their mean size (0.09 eV without RPBE)", "signs": "agree"}, "clean": {"rev-vdW-DF2": -1.73, "r²SCAN+rVV10": -1.88, "optB88-vdW": -1.71, "RPBE": -0.91}}, "rise_from_the_clean_face_eV": {"rev-vdW-DF2": 0.35, "r²SCAN+rVV10": 0.42, "optB88-vdW": 0.34, "RPBE": 0.5, "range": "0.16 eV, 40% of their mean size (0.08 eV without RPBE)", "signs": "agree"}, "in_rev-vdW-DF2": {"bonded": "N to 1 Mo (×2)", "bonded_on_the_clean_face": "N to 1 Mo (×2)", "bonds_to_the_slab_Å": {"N1–Mo(s)": [2.32], "N4–Mo(s)": [2.29]}, "own_bonds_Å": {"N1–H2": 1.03, "N1–H3": 1.03, "N1–N4": 1.46, "N4–H5": 1.03, "N4–H6": 1.03}, "bader_charge_e": -0.03, "bader_charges_e": {"N1": -0.74, "H2": 0.37, "H3": 0.36, "N4": -0.75, "H5": 0.37, "H6": 0.36}, "work_function_eV": {"the_layer_alone": 3.73, "with_it": 3.32}, "wavenumbers_cm-1": "112 153 157 287 347 431 460 859 1005 1018 1150 1310 1508 1518 3182 3202 3304 3322", "to_the_nearest_spectators_Å": ["H3–H(l) 2.74", "H2–H(l) 2.83", "N1–H(l) 3.58"], "structure_Å": "N1 0.00 0.00 2.14; H2 -1.01 -0.20 2.24; H3 0.32 0.59 2.92; N4 0.68 -1.29 2.13; H5 1.69 -1.11 2.28; H6 0.32 -1.92 2.85; Mo(s) -0.15 0.65 -0.08; Mo(s) 0.79 -1.94 -0.07; H(l) 0.87 3.26 2.63; H(l) -3.81 0.06 2.45; H(l) -1.35 3.32 2.13"}, "notes": ["Some of the clean face's values are from a cell of another width."], "run_times": ["a search for a fragment's layers with the learned potential PET-MAD (172 atoms): 2,164 s on 16 vCPUs (Intel Xeon).", "anneals by molecular dynamics, and relaxations with a learned potential, and not DFT (136 atoms): 90 s on one shared H100.", "relaxations with a learned potential, and not DFT, 2 runs (136 to 142 atoms): 2 s each on one shared H100.", "rev-vdW-DF2 relaxation of a slab in our DFT code, 8 runs (136 to 142 atoms): 226 to 491 s each on 16 vCPUs (AMD EPYC).", "rev-vdW-DF2 single point on a slab in our DFT code, with a search for lower electronic states, 4 runs (136 to 142 atoms): 117 to 1,660 s each on 16 vCPUs (AMD EPYC, Intel Xeon).", "a search for a fragment's poses with the learned potential PET-MAD (106 atoms): 119 s on 16 vCPUs (AMD EPYC).", "a search for a fragment's poses among spectators with the learned potential PET-MAD (142 atoms): 375 s on 16 vCPUs (AMD EPYC).", "r²SCAN+rVV10 single point on a slab in our DFT code, with a search for lower electronic states, 2 runs (136 to 142 atoms): 258 to 570 s each on 16 vCPUs (AMD EPYC).", "optB88-vdW single point on a slab in our DFT code, with a search for lower electronic states, 2 runs (136 to 142 atoms): 150 to 295 s each on 16 vCPUs (AMD EPYC, Intel Xeon).", "RPBE single point on a slab in our DFT code, with a search for lower electronic states, 2 runs (136 to 142 atoms): 91 to 208 s each on 16 vCPUs (AMD EPYC, Intel Xeon).", "rev-vdW-DF2 force constants of an adsorbate by finite differences in our DFT code (142 atoms): 1,416 s on 16 vCPUs (Intel Xeon)."]}